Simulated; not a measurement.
{"formula": "Cu2GaAlSe4", "space_group": "I-42m", "property": "electronic permittivity and Born charges", "method": {"name": "HSE06 perturbation theory, with the ions held, on the structure from r²SCAN", "program": "dft", "known_error": "In our tests of HSE06 on 19 crystals without moments, the electronic permittivity was typically 2% from the measured one, and at worst 35% too low."}, "notes": ["Those differ slightly, which adds to the error of any difference between the runs, and can by itself fail a check.", "The indices and the reflectance, at normal incidence, hold well below the gap and above the vibrations, and the polarisability is by Clausius and Mossotti's relation. A single permittivity is a mean over directions, and the single index and the reflectance follow from the mean electronic permittivity. The principal indices are listed lowest first, and the birefringence is their spread.", "Tensors have x along a and y in the plane of a and b, and a Born tensor is that of the atom at its site's listed position, with a row for each direction of the field.", "The structure's stability wasn't tested in HSE06.", "The remaining notes are on the crystal's structure and ground state.", "r²SCAN puts Cu's and Ag's filled d levels too high, so such a compound's gap is typically 0.6 to 1.1 eV too narrow, and can close."], "caution": "Some of these results are doubtful; see the notes after them.", "values": {"electronic_permittivity": 7.0, "refractive_index": 2.65, "principal_refractive_indices": [2.626, 2.626, 2.682], "birefringence": 0.055, "reflectance_below_the_gap": 0.204, "electronic_polarisability_Å3_per_formula_unit": 27.6, "electronic_permittivity_tensor": [[6.9, 0, 0], [0, 6.9, 0], [0, 0, 7.19]], "born_charges_e": [{"site": "Cu", "mean": 0.85, "tensor": [[0.83, 0.02, 0], [-0.02, 0.83, 0], [0, 0, 0.91]]}, {"site": "Ga", "mean": 2.69, "tensor": [[2.85, 0, 0], [0, 2.85, 0], [0, 0, 2.39]]}, {"site": "Al", "mean": 2.53, "tensor": [[2.77, 0, 0], [0, 2.77, 0], [0, 0, 2.05]]}, {"site": "Se", "mean": -1.73, "tensor": [[-1.82, -0.63, 0.08], [-0.63, -1.82, 0.08], [-0.05, -0.05, -1.56]]}]}, "measured": ["Measured on CuAl0.5Ga0.5Se2 (alloy, I-42d): electronic permittivity 5.44 (single crystal, along c, from reflectivity at 3000-4000 cm-1, infrared reflectivity)."], "structure": {"cell": {"a": 5.542, "c": 11.294}, "sites": [["Cu", "4d", 0, 0.5, 0.25], ["Ga", "2a", 0, 0, 0], ["Al", "2b", 0, 0, 0.5], ["Se", "8i", 0.2481, 0.2481, 0.3728]], "relaxed_in": "r²SCAN", "starting_structure": "a calculated one from the Alexandria database"}, "ground_state": {"method": "r²SCAN", "program": "dft", "energy_above_hull_meV_per_atom": 13, "magnetic_order": "none"}, "notes_on_the_results": {"notes": ["The field's first k-mesh was too coarse, so HSE06's response is from a finer one.", "Where the gap without exact exchange is narrow or closed, as it is here, HSE06's electronic permittivity can be far off.", "The remaining notes are on the crystal's structure and ground state.", "Another structure of this formula, one from the Materials Project in space group I-4, lies 12 meV per atom below the crystal."]}, "run_times": {"this_property": ["HSE06 single point (8 atoms, 75 k-points): 55 s on 16 vCPUs (Intel Xeon).", "HSE06 DFPT permittivity and Born charges with their ground state (8 atoms, 75 k-points): 14 min on 32 vCPUs (AMD EPYC).", "r²SCAN DFPT permittivity and Born charges with their ground state (8 atoms, 75 k-points): 3.6 min on 4 vCPUs (AMD EPYC).", "r²SCAN DFPT permittivity and Born charges with their ground state (8 atoms, 245 k-points, further k-points of its own for the field's response): 50 s on 16 vCPUs (AMD EPYC).", "HSE06 DFPT permittivity and Born charges with their ground state (8 atoms, 243 k-points, further k-points of its own for the field's response): 3.6 min on 32 vCPUs (AMD EPYC).", "Together these used 9.9 vCPU-hours."]}}